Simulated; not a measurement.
{"formula": "Sr8P5", "space_group": "C2/m", "property": "orbital make-up of the electronic states", "method": {"name": "r²SCAN+rVV10, with Löwdin's projections of the states", "program": "our DFT code", "known_error": "In our tests on 61 crystals, our DFT code and VASP agreed within 0.05 eV on a centre and 1 point on a share nine times in ten, but another choice of orbitals often changes a share by 10 to 60% of itself, and typically moves a centre by 0.1 eV, or by 0.3 for an early metal's d and 0.7 for a metal's p."}, "notes": ["Our DFT code projects the states on free atoms' orbitals, made orthogonal by Löwdin's method, and our own script averages over energy, so counts and shares are approximate.", "A shell's centre is the mean energy of the middle 80% of its filled states, over all its element's atoms, and its marks are the means around their 10% and 90% points. Its count includes its share of the bonds, so a formally empty shell has one too.", "Energies are from the Fermi level, and states are counted down to −17 eV. A shell may have gaps between its marks, so its centre is a mean and needn't be a level. Weight in a distant band can pull a mark far out, and the centre too.", "Densities of states are of both spins, and are converged to about 5%, except beside narrow peaks and in dips. Those at the Fermi level are averaged over about 0.1 eV, so beside a steep edge they take in its tail.", "The rest of the states lies in shells that aren't named, such as most elements' outer s, or in no orbital, as between the atoms. Most metals' empty p shells aren't projected on, so their neighbours' counts and shares take in part of that weight.", "The empty d shell of Sr is projected on for the shares, and not for the counts.", "The d shell of Sr is wide enough to take in part of the neighbours' states, so its weight at the Fermi level can be too high."], "caution": "The crystal's structure or ground state is in some doubt; see the notes after the results.", "values": {"filled_shells": {"P 3p": {"electrons_per_atom": 4.9, "centre_eV": -1.72, "lower_mark_eV": -2.6, "upper_mark_eV": -1.2}}, "states_at_the_fermi_level_per_eV_per_atom": 0.15, "mean_states_per_eV_per_atom_in_ranges_from_the_fermi_level": {"−1.5 to 0 eV": 0.58, "−0.3 to 0 eV": 0.15, "0 to 0.3 eV": 0.21, "0 to 1.5 eV": 0.49}, "shares_at_the_fermi_level_percent": {"Sr 4d": 46, "P 3p": 18, "the rest": 35}, "states_at_the_fermi_level_per_eV_per_atom_of_its_element": {"Sr 4d": 0.11, "P 3p": 0.071}}, "structure": {"cell": {"a": 14.077, "b": 8.984, "c": 10.202, "beta": 130.96}, "sites": [["Sr", "4i", 0.0062, 0, 0.7009], ["Sr", "4i", 0.4625, 0, 0.6605], ["Sr", "8j", 0.2225, 0.2168, 0.1632], ["P", "2a", 0, 0, 0], ["P", "4h", 0, 0.2577, 0.5], ["P", "4i", 0.2905, 0, 0.9971]], "relaxed_in": "r²SCAN+rVV10", "starting_structure": "a calculated one from the Alexandria database"}, "ground_state": {"method": "r²SCAN+rVV10", "program": "our DFT code", "energy_above_hull_meV_per_atom": 117, "magnetic_order": "ferromagnetic", "kind_of_order_is_decided_in_this_method": false}, "notes_on_the_results": {"notes": ["Within 1.5 eV of the Fermi level the density of states, per eV and atom and averaged over about 0.1 eV, is highest (2.29) at the lower end of that range. Within 1.5 eV of the Fermi level it is lowest (0.027) at −0.75 eV.", "The remaining notes are on the crystal's structure and ground state.", "The magnetic order is undecided, since no order with opposed spins was tried. DFT often gives a metal weak moments that the real one lacks, so this one's may not be real."]}, "run_times": {"this_property": ["Our DFT code, r²SCAN+rVV10 single point with density of states, 2 runs (13 atoms, 6×6×6 k-mesh, 10×10×10 k-mesh for the density of states, spin-polarised): 2.3 min each on 16 vCPUs (AMD EPYC).", "Of these, the runs added for the analysis of the shells (methods run: r²SCAN+rVV10) used 37 vCPU-minutes.", "Of these, the runs added for the analysis of the Fermi level (methods run: r²SCAN+rVV10) used 37 vCPU-minutes.", "A calculation may also rest on runs that weren't added for it."]}}